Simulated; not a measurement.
{"formula": "MgCoBO4", "space_group": "Pnma", "property": "orbital make-up of the electronic states", "method": {"name": "r²SCAN+U (U = 2.3 eV on Co), with Löwdin's projections of the states", "program": "our DFT code", "known_error": "In our tests on eleven compounds of Cr to Ni, VASP's U, which acts on other orbitals than our DFT code's, gave the d states 1 to 9 points more of the valence edge, in one made the lowest empty state another band's, and moved the d states' centre up by up to 0.4 eV and the anion's p down by up to 0.6 in the five where those were compared, while another choice of orbitals often changes a share by 10 to 60% of itself."}, "notes": ["Our DFT code projects the states on free atoms' orbitals, made orthogonal by Löwdin's method, and our own script averages over energy, so counts and shares are approximate.", "A shell's centre is the mean energy of the middle 80% of its filled states, over all its element's atoms, and its marks are the means around their 10% and 90% points. Its count includes its share of the bonds, so a formally empty shell has one too.", "What a shell has below the lowest energy that is counted, as in the 2s bands of N, O and F, is left out, so its count can be short.", "Energies are from the valence-band top, and states are counted down to −12 eV. A shell may have gaps between its marks, so its centre is a mean and needn't be a level. Weight in a distant band can pull a mark far out, and the centre too.", "The U lowers the filled states of the shell that it acts on and raises the empty ones, so these figures depend on its size.", "The shares of the highest filled and the lowest empty state are means over any states that are degenerate with them. Those within 0.3 eV can differ, since a flatter band nearby can outweigh that state.", "The rest of the states lies in shells that aren't named, such as most elements' outer s, or in no orbital, as between the atoms. Most metals' empty p shells aren't projected on, so their neighbours' counts and shares take in part of that weight.", "The remaining notes are on the crystal's structure and ground state.", "In a compound of low-spin Fe, Co or Ni without moments, the gap in r²SCAN+U can be too wide as well as too narrow."], "values": {"filled_shells": {"Co 3d": {"electrons_per_atom": 7.2, "centre_eV": -1.73, "lower_mark_eV": -4.8, "upper_mark_eV": -0.3}, "B 2p": {"electrons_per_atom": 0.9, "centre_eV": -5.29, "lower_mark_eV": -6.6, "upper_mark_eV": -2.8}, "O 2p": {"electrons_per_atom": 5.1, "centre_eV": -3.24, "lower_mark_eV": -6.4, "upper_mark_eV": -0.7}}, "shares_within_0.3_eV_of_the_valence_band_top_percent": {"O 2p": 56, "Co 3d": 42, "the rest": 2}, "shares_within_0.3_eV_of_the_conduction_band_bottom_percent": {"Co 3d": 71, "O 2p": 21, "B 2p": 2, "the rest": 6}, "shares_of_the_highest_filled_state_percent": {"O 2p": 63, "Co 3d": 36, "the rest": 1}, "shares_of_the_lowest_empty_state_percent": {"Co 3d": 74, "O 2p": 15, "B 2p": 3, "the rest": 8}}, "structure": {"cell": {"a": 9.839, "b": 5.68, "c": 4.321}, "sites": [["Mg", "4c", 0.2264, 0.25, 0.4896], ["Co", "4a", 0, 0, 0], ["B", "4c", 0.4141, 0.25, 0.9152], ["O", "4c", 0.0535, 0.25, 0.7422], ["O", "4c", 0.4174, 0.25, 0.2523], ["O", "8d", 0.15, 0.5398, 0.2777]], "relaxed_in": "r²SCAN+U (U = 2.3 eV on Co)", "starting_structure": "a guess, made by putting other elements into another crystal's structure, and relaxing or resizing it with learned potentials"}, "ground_state": {"method": "r²SCAN+U", "program": "our DFT code", "energy_above_hull_meV_per_atom": 0, "magnetic_order": "none"}, "run_times": {"this_property": ["Our DFT code, r²SCAN+U single point with density of states (28 atoms, 90 k-points, 780-point k-mesh for the density of states): 40 s on 16 vCPUs (AMD EPYC)."]}}